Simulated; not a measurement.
{"formula": "Y3AsTe2", "space_group": "C2/m", "property": "optical response and colour of a metal", "method": {"name": "r²SCAN+rVV10", "program": "dft", "known_error": "In our tests on 21 metals, its reflectance near 633 nm missed the measured one by 4 percentage points in the median, but by 19 to 28 in copper, TiN and AuAl₂, and in an earlier test by 38 in VN."}, "notes": ["The spectrum is that of independent particles, without local fields or spin–orbit coupling. The free electrons' damping isn't calculated, but taken as 0.1 eV. The transitions between bands are smeared by 0.1 eV, and their lifetimes, which would smooth peaks and dips, are left out.", "A reflectance is a flat surface's at normal incidence, and the colour is that of its mirror reflection in daylight. They and ε are means over polarisations. The film is free-standing and has that mean ε, and the sunlight is AM1.5G. The sphere is far smaller than the wavelength, and a value for a range is a mean over photon energy. The dip is the lowest clear local minimum from 390 to 750 nm, and its place is only rough.", "The lowest plasmon is taken as the first energy at which ε₁ rises through zero with an ε₂ under 2, or under 5 if that zero is sharp. The strongest peak of energy loss can lie far higher. Over 8 eV ε₁ often grazes zero, so the plasmon can be many eV wide, and another zero could have counted. Its energy hasn't been tested against measurement."], "values": {"unscreened_plasma_energy_of_free_electrons_eV": 3.65, "least_unscreened_plasma_energy_over_polarisations_eV": 3.04, "polarisation_of_plasmon_and_onset": "in the direction in which the crystal conducts best", "lowest_plasmon_eV": 16.18, "interband_onset_eV": null, "reflectance_percent": {"450 nm": 23, "550 nm": 21, "633 nm": 16, "650 nm": 17}, "permittivity_at_633_nm": {"ε1": 2.4, "ε2": 3.2}, "dip_in_reflectance": {"wavelength_nm": 630, "reflectance_percent": 16}, "interband_ε2": {"0.5 eV": 16, "0.75 eV": 12, "1 eV": 12, "1.25 eV": 11, "1.5 eV": 5.3, "2 eV": 3.0, "3 eV": 5.0, "5 eV": 9.6}, "colour_CIELAB": {"L*": 52, "a*": -4, "b*": -6, "C*": 7}, "sunlight_absorbed_by_an_opaque_piece_percent": 58, "daylight_through_a_10_nm_film_percent": 66, "width_of_hyperbolic_range_eV": 0.2, "absorption_of_a_small_sphere_in_water_um2_per_um3": {"400 to 700 nm": 12, "700 to 1350 nm": 19}, "mean_interband_ε2_from_800_to_2500_nm": 11}, "structure": {"cell": {"a": 7.354, "b": 12.71, "c": 7.468, "beta": 109.11}, "sites": [["Y", "4i", 0.281, 0, 0.7805], ["Y", "8j", 0.2475, 0.3236, 0.7754], ["As", "4g", 0, 0.3319, 0], ["Te", "2a", 0, 0, 0], ["Te", "2d", 0, 0.5, 0.5], ["Te", "4h", 0, 0.16, 0.5]], "relaxed_in": "r²SCAN+rVV10", "starting_structure": "a calculated one from the Alexandria database"}, "ground_state": {"method": "r²SCAN+rVV10", "program": "dft", "energy_above_hull_meV_per_atom": 12, "magnetic_order": "none"}, "notes_on_the_results": {"notes": ["The free electrons' plasma energy is 3.65 eV (3.9 along b, 3.9 at 6° from a and 3.0 nearly perpendicular to the ab plane). The plasmon is given for light polarised in the direction in which the crystal conducts best. That polarisation's ε₁ first rises through zero at 1.75 eV, but with an ε₂ of 2.5 that is too damped to count as a plasmon. With such a loss a zero counts only if its width is under a fifth of its energy, and this one's width is 0.40 eV. The lowest zero that is sharp, or has little loss, is the plasmon at 16.18 eV.", "Up to 8 eV, the mean ε₂ of the transitions between bands has a local peak of 9.9 at 5.6 eV. For light polarised in the direction in which the crystal conducts best, the ε₂ of the transitions between bands is already over 1 at 0.3 eV, the lowest energy that is looked at, so no onset is given. A clear window, in which it stays under 1 just above the plasmon, is looked for only where the plasmon lies under 5 eV.", "At 633 nm, by axis, ε is 2.0 + 3.4i at 32° from c, 2.3 + 2.3i along b and 2.8 + 3.9i at 51° from a. Depending on the polarisation, the reflectance runs from 12 to 24%, a contrast of 12 points.", "Between 0.5 and 5 eV, a small sphere of it in water absorbs with its most prominent peak at 1.56 eV, where its cross-section for each volume is 40 μm² per μm³ and ε is −2.8 + 3.1i for the polarisation that absorbs most. The sphere's plasmon needs ε₁ near −3.5 and a small ε₂.", "From 0.78 eV to 0.98 eV the crystal is hyperbolic: ε₁ is negative for one polarisation and positive for another, and in both larger in size than ε₂. The loss matters least at 0.83 eV, where ε is −24 + 14i along b and 9.7 + 5.5i perpendicular to the ab plane. Its lower end is set by the positive ε₁, and just beyond it ε is 4.5 + 4.9i perpendicular to the ab plane. Its upper end is set by the positive ε₁, and just beyond it ε is 18 + 19i perpendicular to the ab plane."]}, "run_times": {"this_property": ["r²SCAN+rVV10 single point with independent-particle optics (12 atoms, 192 k-points, 201 bands, k·p interpolation between the k-points): 1.9 min on 16 vCPUs (Intel Xeon)."]}}